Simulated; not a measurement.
{"material": "amorphous N₅₅Si₄₅ at 2.986 g/cm³", "family": "covalent amorphous films", "design": {"base": "Si", "second": "N", "second_percent": 55, "third": null, "third_percent": 0, "fourth": null, "fourth_percent": 0, "packing": 99}, "nominal_atomic_percent": {"N": 55.0, "Si": 45.0}, "method": "Learned potentials (NEPs) cooled 6 melts of about 100 atoms (starting temperature 4500 to 5100 K) at 8.2 to 140 K/ps, at the design's density. Of several coolings of each, the amorphous one of lowest energy was annealed by the learned potential PET-MAD. The amorphous ones were 6 from NEP89. r²SCAN+rVV10 then relaxed each glass's atoms at 0 K. Springs hindered gas molecules from forming while it was hot, and where there is Si they also hinder any O from bonding to C or H. The density is an input. So fast a quench leaves far more dangling bonds than a real film has, and the composition may really crystallise or unmix. VASP then calculated the cells in r²SCAN+rVV10 at one k-point, without spin. A cell counts as relaxed if no force is over 0.15 eV/Å. A learned potential proposes how the ions follow a strain or a field, and directions in which it slides are pinned. That can leave one cell's modulus a fifth too high. The moduli are Voigt's averages, an upper bound. Neighbours are counted within 0.4 Å of the sum of their covalent radii but not across four-membered rings, and their means are over the atoms other than hydrogen. The mean bond length averages each kind of bond's median, and leaves out bonds to hydrogen. The formation energy is from the elements' crystals and molecules, whose runs had their own cutoff and k-meshes, with no correction. The electrons' responses are plain r²SCAN's. The spectrum is of independent electrons on a finer mesh, with the empty bands raised by HSE06's shift. The index is at 633 nm, from ε∞ in a finite field, with that spectrum's dispersion. A defect's absorption can pull a cell's index below √ε∞.", "check_against_measurements": {"summary": "Against measurements on deposited films, at their measured densities, this method's mean error, and its root-mean-square error in a change, were: Young's modulus 15% high and 31% (9 cases, and 4 with no value); index 31% high and 76% (10 cases, and 7 with no value); dielectric constant κ 4% low and 23% (13 cases, and 1 with no value). Over amorphous materials of all sorts, they were 1% high and 2% for 50 bond lengths, and 1% high and 13% for 53 coordination numbers. The index did no better than predicting no change. No formation energy or thermal conductivity was compared.", "properties": {"Young's modulus": {"bar": "missed, with an error in a change of 31%, against a bar of 22% and 143% for predicting no change", "least_change_taken_as_resolved": "37%"}, "dielectric constant κ": {"bar": "missed, with an error in a change of 23%, against a bar of 15% and 40% for predicting no change", "least_change_taken_as_resolved": "27%"}, "mean bond length": {"bar": "missed, with an error in a change of 2.7% among films, against a bar of 2% and 22% for predicting no change", "least_change_taken_as_resolved": "4%"}, "mean coordination number": {"bar": "missed, with an error in a change of 13% (15% among films), against a bar of 10% and 69% for predicting no change", "least_change_taken_as_resolved": "17%"}}, "failed": {"refractive index": "an error in a change of 76%, against a bar of 3.5% and 18% for predicting no change"}}, "density_g_per_cm3": {"mean": 2.986, "standard_error": 0.0, "cells": 6}, "youngs_modulus_gpa": {"mean": 272.137, "standard_error": 3.887, "cells": 6}, "refractive_index": {"mean": 2.218, "standard_error": 0.015, "cells": 4}, "static_dielectric_constant": {"mean": 8.481, "standard_error": 0.352, "cells": 4}, "mean_coordination": {"mean": 3.457, "standard_error": 0.007, "cells": 6}, "mean_bond_length_angstrom": {"mean": 1.78, "standard_error": 0.004, "cells": 6}, "formation_energy_ev_per_atom": {"mean": -1.02, "standard_error": 0.012, "cells": 6}, "pressure_gpa": {"mean": -5.241, "standard_error": 1.19, "cells": 6}, "reuss_lower_bound_on_youngs_modulus_gpa": 266.319, "neighbours": {"N": {"Si": {"number": 3.024, "median_distance_angstrom": 1.759}}, "Si": {"N": {"number": 3.696, "median_distance_angstrom": 1.759}, "Si": {"number": 0.289, "median_distance_angstrom": 2.324}}}, "notes_on_the_results": {"remarks": ["HSE06's highest filled and lowest empty levels at Γ, which may be a defect's, lie 2.58, 1.71, 1.59, 2.37 eV apart in the cells. It puts the six levels on each side of the gap 0.77 eV further apart, on average, than r²SCAN does.", "The cells' own indices are 2.184, 2.242, 2.249, 2.204.", "These cells' mean spectrum absorbs at the index's wavelength (α is about 10,000 cm⁻¹), so that figure is the real part."]}, "run_times": ["melt and quenches on learned NEPs in LAMMPS, and an anneal on PET-MAD-S 1.6, 6 runs (98 to 102 atoms): 5,538 to 5,857 s each on 4 vCPUs (AMD EPYC).", "r²SCAN+rVV10 relaxation in VASP, 6 runs (98 to 102 atoms): 593 to 1,801 s each on 16 vCPUs (AMD EPYC, Intel Xeon).", "r²SCAN response to a field in VASP, 4 runs (98 to 102 atoms): 484 to 948 s each on 16 vCPUs (AMD EPYC, Intel Xeon).", "r²SCAN+rVV10 force constants in VASP, 4 runs (98 to 102 atoms): 417 to 760 s each on 16 vCPUs (AMD EPYC, Intel Xeon).", "r²SCAN+rVV10 elastic constants in VASP, 6 runs (98 to 102 atoms): 549 to 1,210 s each on 16 vCPUs (AMD EPYC, Intel Xeon).", "HSE06 levels in VASP, 4 runs (98 to 102 atoms): 68 to 138 s each on 16 vCPUs (AMD EPYC, Intel Xeon).", "r²SCAN optical spectrum in VASP, 4 runs (98 to 102 atoms): 280 to 615 s each on 16 vCPUs (AMD EPYC, Intel Xeon)."]}